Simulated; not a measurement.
{"formula": "CeMn2UO8", "space_group": "I-4", "property": "orbital make-up of the electronic states", "method": {"name": "r²SCAN+U (U = 1 eV on Ce, 1.7 eV on Mn and 1 eV on uranium), with Löwdin's projections of the states", "program": "dft", "known_error": "We haven't tested it with a U on an f shell, and without a U another choice of orbitals often changes a share by 10 to 60% of itself, and typically moves a centre by 0.1 eV, or by 0.3 for an early metal's d and 0.7 for a metal's p."}, "notes": ["The DFT code projects the states on free atoms' orbitals, made orthogonal by Löwdin's method, and our own script averages over energy, so counts and shares are approximate.", "A shell's centre is the mean energy of the middle 80% of its filled states, over all its element's atoms, and its marks are the means around their 10% and 90% points. Its count includes its share of the bonds, so a formally empty shell has one too.", "What a shell has below the lowest energy that is counted, as in the 2s bands of N, O and F, is left out, so its count can be short.", "Energies are from the valence-band top, and states are counted down to −12 eV. A shell may have gaps between its marks, so its centre is a mean and needn't be a level. Weight in a distant band can pull a mark far out, and the centre too.", "The U lowers the filled states of the shell that it acts on and raises the empty ones, so these figures depend on its size.", "In reality the 5f states of U are much changed by spin–orbit coupling and by correlation, which are left out, so their figures are only a rough guide.", "The shares of the highest filled and the lowest empty state are means over any states that are degenerate with them. Those within 0.3 eV can differ, since a flatter band nearby can outweigh that state.", "The rest of the states lies in shells that aren't named, such as most elements' outer s, or in no orbital, as between the atoms. Most metals' empty p shells aren't projected on, so their neighbours' counts and shares take in part of that weight.", "The d shells of Ce and U are wide enough to take in part of the neighbours' states, so their weight in the filled states can be too high.", "These states are calculated without spin–orbit coupling, which would split Ce 4f.", "The remaining notes are on the crystal's structure and ground state.", "In our tests on oxides, the gap in r²SCAN with a U missed measured ones by 0.5 eV on average, and was about as often too wide as too narrow.", "r²SCAN+U can choose the wrong magnetic order, or give one to a crystal that really has none."], "caution": "The crystal's structure or ground state is in some doubt; see the notes after the results.", "structure": {"cell": {"a": 5.205, "c": 10.812}, "sites": [["Ce", "2a", 0, 0, 0], ["Mn", "2b", 0, 0, 0.5], ["Mn", "2c", 0, 0.5, 0.25], ["U", "2d", 0, 0.5, 0.75], ["O", "8g", 0.1648, 0.2837, 0.5743], ["O", "8g", 0.1864, 0.7821, 0.1869]], "relaxed_in": "r²SCAN+U (U = 1 eV on Ce, 1.7 eV on Mn and 1 eV on uranium)", "starting_structure": "a calculated one from the Alexandria database"}, "values": {"filled_shells": {"Ce 5d": {"electrons_per_atom": 1.4, "centre_eV": -3.69, "lower_mark_eV": -5.3, "upper_mark_eV": -1.4}, "Ce 4f": {"electrons_per_atom": 0.8, "centre_eV": -1.99, "lower_mark_eV": -4.0, "upper_mark_eV": -0.4}, "Mn 3d": {"electrons_per_atom": 4.9, "centre_eV": -3.57, "lower_mark_eV": -5.5, "upper_mark_eV": -0.8}, "U 6d": {"electrons_per_atom": 1.6, "centre_eV": -4.41, "lower_mark_eV": -5.6, "upper_mark_eV": -2.2}, "U 5f": {"electrons_per_atom": 2.3, "centre_eV": -2.7, "lower_mark_eV": -4.6, "upper_mark_eV": -1.1}, "O 2p": {"electrons_per_atom": 4.7, "centre_eV": -3.01, "lower_mark_eV": -5.1, "upper_mark_eV": -1.1}}, "shares_within_0.3_eV_of_the_valence_band_top_percent": {"O 2p": 57, "Mn 3d": 29, "Ce 4f": 5, "U 5f": 3, "Ce 5d": 2, "the rest": 4}, "shares_within_0.3_eV_of_the_conduction_band_bottom_percent": {"U 5f": 36, "Mn 3d": 31, "O 2p": 17, "Ce 4f": 10, "U 6d": 2, "Ce 5d": 1, "the rest": 4}, "shares_of_the_highest_filled_state_percent": {"O 2p": 59, "Mn 3d": 29, "U 5f": 3, "Ce 4f": 2, "Ce 5d": 1, "the rest": 5}, "shares_of_the_lowest_empty_state_percent": {"Mn 3d": 37, "U 5f": 26, "O 2p": 17, "Ce 4f": 12, "U 6d": 3, "Ce 5d": 1, "the rest": 4}, "other_spins_edge_below_the_valence_band_top_eV": 0.84, "other_spins_edge_above_the_conduction_band_bottom_eV": 0.82, "top_and_bottom_have_opposite_spins": false}, "ground_state": {"method": "r²SCAN+U", "program": "dft", "energy_above_hull_meV_per_atom": 155, "magnetic_order": "ferromagnetic"}, "notes_on_the_results": {"notes": ["The remaining notes are on the crystal's structure and ground state.", "The electrons with a U may settle in several states, and this is the lowest that a search found in this cell."]}, "run_times": {"this_property": ["r²SCAN+U single point with density of states (12 atoms, 6×6×6 k-mesh, 12×12×12 k-mesh for the density of states, spin-polarised): 68 s on 16 vCPUs (Intel Xeon)."]}}